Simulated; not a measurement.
{"formula": "ScMn6Al6", "space_group": "Imm2", "property": "plasma frequency and Fermi velocity", "method": {"name": "r²SCAN", "program": "The DFT code and BoltzTraP2 26.3.1", "known_error": "In our tests on 28 metals, its plasma frequencies missed the measured ones by 13% in the median and were mostly too high, most of all in the magnets Fe and FeSn, at 1.7 and 2.6 times the measured."}, "notes": ["BoltzTraP2 interpolated the bands from 1624 irreducible k-points. The sums over the Fermi surface are at 300 K, without spin–orbit coupling. The plasma frequency is Drude's, unscreened. All electrons are taken to have one mean free path λ, which isn't calculated. Correlations that make electrons heavier are left out.", "These are the figures of the magnetic order that is given, and can change much with that order.", "The remaining notes are on the crystal's structure and ground state.", "r²SCAN can give a metal moments that are too large, or that the real one lacks, and can choose the wrong order.", "r²SCAN's large moments on Mn made several metals' volumes over 5% too large in our tests."], "structure": {"cell": {"a": 8.653, "b": 8.92, "c": 5.079}, "sites": [["Sc", "2a", 0, 0, 0], ["Mn", "4c", 0.2384, 0, 0.4875], ["Mn", "8e", 0.2491, 0.2548, 0.7582], ["Al", "4c", 0.3388, 0, 0.9716], ["Al", "4d", 0, 0.1824, 0.5105], ["Al", "4d", 0, 0.3477, 0.0245]], "relaxed_in": "r²SCAN", "starting_structure": "a calculated one from the Alexandria database"}, "values": {"plasma_frequency_eV": 1.9, "rms_fermi_velocity_1e5_m_per_s": 2.1, "resistivity_times_mean_free_path_1e-16_ohm_m2": 31.3, "lowest_plasma_frequency_eV": 1.63, "highest_plasma_frequency_eV": 2.28, "resistivity_times_mean_free_path_along_best_axis_1e-16_ohm_m2": 21.6, "resistivity_times_mean_free_path_along_worst_axis_1e-16_ohm_m2": 42.6}, "ground_state": {"method": "r²SCAN", "program": "dft", "energy_above_hull_meV_per_atom": 51, "magnetic_order": "antiferromagnetic"}, "notes_on_the_results": {"notes": ["The plasma frequency is 2.28 eV along a, 1.72 along b and 1.63 along c, with a root mean square of 1.90. On their own k-mesh, these sums have 0.47 states per eV and atom at the Fermi level.", "The resistivity times λ is 21.6 × 10⁻¹⁶ Ω m² along a, 38.3 along b and 42.6 along c, with a harmonic mean of 31.3.", "The remaining notes are on the crystal's structure and ground state.", "The crystal's relaxation began in space group Immm with 13 atoms in the primitive cell, and didn't keep that symmetry."]}, "run_times": {"this_property": ["r²SCAN single point with band energies, 14 runs (26 atoms, 224 k-points, spin-polarised): from 47 s (bands at 48 k-points) to 3.3 min (bands at 320 k-points) on 16 vCPUs (AMD EPYC), summing to 31 min.", "BoltzTraP2, band interpolation and Boltzmann transport, 5 runs (26 atoms): from 3 s (20 bands, 48 irreducible k-points) to 18 s (22 bands, 1,624 irreducible k-points) on 4 vCPUs (AMD EPYC), summing to 35 s.", "Together these used 8.2 vCPU-hours."]}}